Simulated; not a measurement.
{"formula": "CdAsP", "space_group": "I2_12_12_1", "property": "point defect", "of": {"defect": "S on P's site"}, "method": {"name": "r²SCAN supercell at one k-point, searched from several starting structures in PBEsol, corrected for its size, and set against HSE06's band edges", "program": "VASP 6.6.1, with our DFT code for the band edges and the permittivity, and pydefect 0.10.1 for the correction"}, "notes": ["Charges from +1 to −1 were calculated, in a supercell of 48 atoms whose images lie 11.2 Å apart. There, at one mean-value k-point, away from Γ, VASP relaxed eleven defect structures with PBEsol, and then, with r²SCAN, the best at each charge that the defect held. A relaxation stops, often at its first step in the second functional, once it is predicted to gain under 4 meV more in the first or 8 meV in the second, and that gain is counted. One that runs out of steps may have up to 50 meV left. The size correction (after Kumagai and Oba) uses a static permittivity of 13.0 to 17.0 by axis.", "Only the nearest neighbours are listed, so longer bonds may be left out."], "structure": {"cell": {"a": 4.594, "b": 7.627, "c": 8.175}, "sites": [["Cd", "4a", 0.1351, 0, 0.25], ["As", "4b", 0.25, 0.5579, 0], ["P", "4c", 0, 0.25, 0.6711]], "relaxed_in": "r²SCAN", "starting_structure": "a calculated one from the Materials Project"}, "values": {"host_band_gap_eV": 1.15, "stable_charges": [1, 0], "transition_levels": [{"charges": "+1/0", "above_valence_band_eV": 1.13, "below_conduction_band_eV": 0.02, "kind": "shallow donor"}], "formation_energy_with_fermi_level_at_valence_band_top_eV": {"+1": 0.33, "0": 1.46, "-1": 3.26}, "formation_energy_with_fermi_level_in_mid_gap_eV": 0.9, "growth_for_these_energies": {"favours_the_defect": "most", "chemical_potentials_from_elements_at_0_K_eV": {"S": -1.17, "P": -0.08}, "in_equilibrium_with": ["the phases into which the crystal would decompose, in its place", "elemental As", "solid CdAs₂ from the Materials Project", "solid CdP₂ from the Materials Project", "solid CdS from the Materials Project"]}}, "ground_state": {"method": "r²SCAN", "program": "our DFT code", "energy_above_hull_meV_per_atom": 30, "magnetic_order": "none"}, "notes_on_the_results": {"notes": ["Aligned by the mean electrostatic potential, HSE06's valence-band top lies 0.20 eV below r²SCAN's, and its conduction-band bottom 0.12 eV above r²SCAN's, whose gap is 0.83 eV with the supercell's settings. Unless it is said below, a deep level stays put while those edges move, so its depth changes by that edge's shift.", "The level (+1/0) is shallow: no deeper state of its electron was found by a search that began in PBEsol, and a hydrogen-like model with a calculated band mass of 0.27 free-electron masses binds it by roughly 0.015 eV. No negative state was found to be stable in the gap (though the crossing (+1/−1) lies only 0.32 eV inside the conduction band).", "At a charge of +1, it has 2 As at 2.32 Å and 1 Cd at 2.81 Å, where P had 2 As at 2.33 Å and 2 Cd at 2.62 Å (of which 1 Cd is now 2.83 Å away).", "At a charge of −1 it or the atoms near it can rearrange, but the best such structure that was found misses being stable by 0.65 eV where it comes nearest: it has 1 As at 2.26 Å and 2 Cd at 2.62 Å, where P had 2 As at 2.33 Å and 2 Cd at 2.62 Å (of which 1 As is now 3.44 Å away), and lies 0.4 Å off the site, and one As atom has moved 0.7 Å away from the defect's site.", "These energies put the crystal 30 meV per atom above its competing phases of other formulas, which is within the functional's error, so it is taken as level with them, which narrows the chemical potentials' range or fixes them.", "The remaining notes are on the crystal's structure and ground state.", "At its size, the gap in r²SCAN is typically 20 to 40% too narrow, by our tests, and can be under half the real one."], "on_the_method": {"known_error": "Twenty donors' levels were 0.15 eV from measured ones on average, but the seven deeper than 0.1 eV were 0.4 off and the worst 1.4; formation energies were 0.5 eV off for Schottky and Frenkel pairs, nearly all in halides, and a like calculation of neutral oxygen vacancies was 0.8 eV off."}}, "run_times": {"this_property": ["Our DFT code, r²SCAN single point (6 atoms, 75 k-points): 4 s on 4 vCPUs (AMD EPYC 9R45).", "Our DFT code, HSE06 single point with band energies (6 atoms, 144 k-points, bands at 2 k-points): 67 s on 16 vCPUs (Intel Xeon).", "Our DFT code, r²SCAN single point with band energies (6 atoms, 144 k-points, bands at 4 k-points): 5 s on 4 vCPUs (AMD EPYC).", "Our DFT code, r²SCAN DFPT Γ-point phonons, permittivity and Born charges with their ground state (6 atoms, 160 k-points, 640-point k-mesh for the density and further k-points of its own for the field's response): 50 s on 16 vCPUs (AMD EPYC).", "pydefect, finite-size charge corrections, 10 runs: 2 to 3 s each on 4 vCPUs (AMD EPYC), summing to 24 s.", "Its runs, timed or not, include those on the perfect crystal, and any on an element, but not those behind its hull of competing phases."]}}